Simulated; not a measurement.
{"formula": "KIrP", "space_group": "P4/nmm", "property": "plasma frequency and Fermi velocity", "method": {"name": "r²SCAN+rVV10", "program": "The DFT code and BoltzTraP2 26.3.1", "known_error": "In our tests on 28 metals, its plasma frequencies missed the measured ones by 13% in the median and were mostly too high, most of all in the magnets Fe and FeSn, at 1.7 and 2.6 times the measured."}, "notes": ["BoltzTraP2 interpolated the bands from 315 irreducible k-points. The sums over the Fermi surface are at 300 K, without spin–orbit coupling. The plasma frequency is Drude's, unscreened. All electrons are taken to have one mean free path λ, which isn't calculated. Correlations that make electrons heavier are left out."], "structure": {"origin_choice": 2, "cell": {"a": 3.933, "c": 10.355}, "sites": [["K", "2c", 0.25, 0.25, 0.2948], ["Ir", "2a", 0.75, 0.25, 0], ["P", "2c", 0.25, 0.25, 0.876]], "relaxed_in": "r²SCAN+rVV10", "starting_structure": "a calculated one from the Alexandria database"}, "values": {"plasma_frequency_eV": 3.07, "rms_fermi_velocity_1e5_m_per_s": 4.55, "resistivity_times_mean_free_path_1e-16_ohm_m2": 24.8, "lowest_plasma_frequency_eV": 0.89, "highest_plasma_frequency_eV": 3.71, "resistivity_times_mean_free_path_along_best_axis_1e-16_ohm_m2": 17.1, "resistivity_times_mean_free_path_along_worst_axis_1e-16_ohm_m2": 251}, "ground_state": {"method": "r²SCAN+rVV10", "program": "dft", "energy_above_hull_meV_per_atom": 6, "magnetic_order": "none"}, "notes_on_the_results": {"notes": ["The plasma frequency is 3.71 eV in the ab plane and 0.89 along c, with a root mean square of 3.07. On their own k-mesh, these sums have 0.47 states per eV and atom at the Fermi level.", "The resistivity times λ is 17.1 × 10⁻¹⁶ Ω m² in the ab plane and 251 along c, with a harmonic mean of 24.8.", "The remaining notes are on the crystal's structure and ground state.", "The crystal lies 6 meV per atom above another structure of this formula, one from OQMD in space group Cmce."]}, "run_times": {"this_property": ["r²SCAN+rVV10 single point with band energies (6 atoms, 294 k-points, bands at 56 k-points): 6 s on 4 vCPUs (AMD EPYC).", "r²SCAN+rVV10 single point with band energies, 4 runs (6 atoms, 294 k-points): from 8 s (bands at 140 k-points) to 9 s (bands at 320 k-points) on 16 vCPUs (Intel Xeon), summing to 33 s.", "BoltzTraP2, band interpolation and Boltzmann transport, 3 runs (6 atoms, 2 bands): from 2 s (56 irreducible k-points) to 2 s (315 irreducible k-points) on 4 vCPUs (AMD EPYC), summing to 6 s.", "Together these used 9.6 vCPU-minutes."]}}